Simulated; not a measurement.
{"formula": "Hf(HPO4)2·H2O", "space_group": "P2_1/c", "property": "point defect", "of": {"defect": "Nb on Hf's site"}, "method": {"name": "r²SCAN+rVV10 supercell at one k-point, searched from several starting structures in PBEsol, corrected for its size, and set against HSE06's band edges", "program": "VASP 6.6.1, with our DFT code for the band edges and the permittivity, and pydefect 0.10.1 for the correction"}, "notes": ["Charges from +1 to −3 were calculated, in a supercell of 128 atoms whose images lie 10.2 Å apart. There, at one mean-value k-point, away from Γ, VASP relaxed 19 defect structures with PBEsol, and then, with r²SCAN+rVV10, the best at each charge that the defect held. A relaxation stops, often at its first step in the second functional, once it is predicted to gain under 4 meV more in the first or 8 meV in the second, and that gain is counted. One that runs out of steps may have up to 50 meV left. The size correction (after Kumagai and Oba) uses a static permittivity of 5.3 to 7.5 by axis.", "Each charge's spin was chosen at a k-point that splits degenerate levels, and in PBEsol unless another came close there, so a higher one may be the true one. Only the nearest neighbours are listed, so longer bonds may be left out.", "The remaining notes are on the crystal's structure and ground state.", "The gap in r²SCAN+rVV10 is typically 20 to 30% too narrow, by our tests."], "caution": "Some of these results are doubtful; see the notes after them.", "values": {"stable_charges": null, "transition_levels": null}, "structure": {"cell": {"a": 8.872, "b": 5.125, "c": 16.065, "beta": 111.76}, "sites": [["Hf", "4e", 0.2412, 0.2498, 0.4892], ["H", "4e", 0.16, 0.1012, 0.2437], ["H", "4e", 0.2073, 0.6189, 0.2508], ["H", "4e", 0.3251, 0.77, 0.3305], ["H", "4e", 0.4286, 0.7416, 0.7302], ["P", "4e", -0.0057, 0.7502, 0.3845], ["P", "4e", 0.4779, 0.757, 0.6074], ["O", "4e", 0.0476, 0.0296, 0.9112], ["O", "4e", 0.0933, 0.2416, 0.7207], ["O", "4e", 0.1243, 0.1554, 0.5737], ["O", "4e", 0.138, 0.5642, 0.9068], ["O", "4e", 0.2719, 0.722, 0.7658], ["O", "4e", 0.3336, 0.5785, 0.5622], ["O", "4e", 0.3704, 0.1668, 0.908], ["O", "4e", 0.437, 0.0377, 0.5737], ["O", "4e", 0.4769, 0.2459, 0.7893]], "relaxed_in": "r²SCAN+rVV10", "starting_structure": "a calculated one from the Materials Project"}, "ground_state": {"method": "r²SCAN+rVV10", "program": "our DFT code", "energy_above_hull_meV_per_atom": 0, "magnetic_order": "none"}, "notes_on_the_results": {"notes": ["The band edges are HSE06's, by our DFT code, 7.7 eV apart. Aligned by the mean electrostatic potential, HSE06's valence-band top lies 0.85 eV below r²SCAN+rVV10's, and its conduction-band bottom 0.52 eV above r²SCAN+rVV10's, whose gap is 6.31 eV with the supercell's settings. These values leave out spin–orbit coupling, which narrows the ground state's gap by 0.05 eV. Unless it is said below, a deep level stays put while those edges move, so its depth changes by that edge's shift.", "The defect's levels aren't settled, since at a charge of −1, −2 and −3 a run didn't finish or didn't settle.", "The study goes on without counting those runs of the defect, so none of the numbers below is settled. That leaves no calculated state at a charge of −2 and −3, though one there may be stable. It may lie far lower, so any formation energy below may be far too high, and any charge beyond those that were calculated is a guess. As the Fermi level rises through the gap, the defect's charge goes from +1 to 0, then −1. (+1/0) lies 3.90 eV above the valence-band top and 3.78 eV below the conduction-band bottom. (0/−1) lies 5.35 eV above the valence-band top and 2.32 eV below the conduction-band bottom. A missing state could only deepen the donor level.", "At a charge of +1, it has 6 O at 1.97 to 2.01 Å, where Hf had 6 O at 2.04 to 2.08 Å. At a charge of 0, with one unpaired electron and 92% of the atoms' spin on one Nb, it has 6 O at 2.01 to 2.10 Å, where Hf had 6 O at 2.04 to 2.08 Å. At a charge of −1, with two unpaired electrons and 96% of the atoms' spin on one Nb, it has 6 O at 2.12 to 2.18 Å, where Hf had 6 O at 2.04 to 2.08 Å.", "Formation energy, not settled: 1.82 eV with the Fermi level in mid-gap (−2.02 eV at the valence-band top and −0.45 eV at the conduction-band bottom), under the conditions of growth that favour the defect most, with chemical potentials, counted from the elements at 0 K, of −6.20 eV for Nb and −8.89 eV for Hf, in equilibrium with H₂ gas at 1000 K and 1 bar, solid (H₃PO₄)₂·H₂O from the Materials Project, solid NbO(PO₄) from the Materials Project and solid HfNb(PO₄)₃ from the Materials Project. Where the energy is below zero, the defect would form until it had moved the Fermi level.", "At a charge of 0 the defect can capture a hole from the valence-band top, which frees 3.90 eV. Its luminescence isn't settled, since its levels aren't, so these numbers are only for information. The atoms then move, by 2.7 amu^½ Å in mass-weighted distance, and give 1.18 eV to phonons, so the emission peaks at 2.71 eV. Of that relaxation, 0.39 eV is the correction for the cell's size, mostly for the ions' polarisation beyond it. The motion and its forces are only those within the cell. By the forces that set off that motion, the phonons' mean energy is 110 meV, and so the Huang–Rhys factor is 11. That makes the band 0.85 eV wide at half its height in the cold, and 0.86 eV at 300 K. The two states' parabolas cross 1.6 eV up, which is the classical barrier to capture without light. Any error in HSE06's gap passes into these energies.", "At a charge of −1, −2 and −3 at least one starting structure didn't settle, or rearranged the whole cell, and is left out. Where Nb has a partly filled d or f shell, its levels are less sure, since r²SCAN misplaces such a shell."], "on_the_method": {"known_error": "Twenty donors' levels were 0.15 eV from measured ones on average, but the seven deeper than 0.1 eV were 0.4 off and the worst 1.4; formation energies were 0.5 eV off for Schottky and Frenkel pairs, nearly all in halides, and a like calculation of neutral oxygen vacancies was 0.8 eV off."}}, "run_times": {"this_property": ["Our DFT code, r²SCAN single point, 2 runs (64 atoms): 12 s (18 k-points) and 21 s (60 k-points) on 16 vCPUs (AMD EPYC).", "Our DFT code, r²SCAN single point with band energies, 3 runs (64 atoms): from 10 s (30 k-points, bands at 4 k-points) to 25 s (18 k-points, bands at 21 k-points) on 16 vCPUs (AMD EPYC), summing to 55 s.", "Our DFT code, HSE06 single point with band energies (64 atoms, 8 k-points, bands at 1 k-point): 4.8 min on 16 vCPUs (AMD EPYC).", "Our DFT code, r²SCAN DFPT Γ-point phonons, permittivity and Born charges with their ground state (64 atoms, 18 k-points): 85 min on 16 vCPUs (AMD EPYC).", "pydefect, finite-size charge corrections, 10 runs: 2 to 4 s each on 4 vCPUs, summing to 28 s.", "Its runs, timed or not, include those on the perfect crystal, and any on an element, but not those behind its hull of competing phases."]}}